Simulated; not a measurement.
{"formula": "CsRbSiO3", "space_group": "C2/m", "property": "electric field gradients and quadrupole couplings", "method": {"name": "r²SCAN", "program": "dft", "known_error": "In our tests on 74 crystals, 83 quadrupole couplings of various elements lay typically 10% from the measured ones, and within 25% four times in five, though small ones can be far off."}, "notes": ["The gradients are for atoms at rest. Vzz is the tensor's principal value of largest size. A coupling is the size of eQVzz/h, for the isotope's tabulated quadrupole moment Q (Stone, IAEA, INDC(NDS)-0833, 2021). A site's number counts its element's sites in the structure's order.", "The remaining notes are on the crystal's structure and ground state.", "The gap in r²SCAN is typically 20 to 30% too narrow, by our tests."], "caution": "Some of these results are doubtful; see the notes after them.", "structure": {"cell": {"a": 11.723, "b": 6.134, "c": 8.411, "beta": 128.94}, "sites": [["Cs", "4i", 0.192, 0, 0.7935], ["Rb", "4i", 0.4367, 0, 0.6601], ["Si", "4i", 0.1165, 0, 0.1767], ["O", "4g", 0, 0.1951, 0], ["O", "4i", 0.119, 0, 0.3683], ["O", "4i", 0.2719, 0, 0.2252]], "relaxed_in": "r²SCAN", "starting_structure": "a calculated one from the Open Quantum Materials Database"}, "values": {"sites": {"Cs": {"Vzz_1e21_V_per_m2": 3.96, "asymmetry": 0.02, "isotope": "133Cs", "quadrupole_coupling_size_MHz": 0.328, "highest_NQR_line_MHz": 0.07}, "Rb": {"Vzz_1e21_V_per_m2": -4.07, "asymmetry": 0.61, "Vzz_axis": "at 35° to its shortest bond (to O)", "isotope": "87Rb", "quadrupole_coupling_size_MHz": 13.1, "highest_NQR_line_MHz": 6.96}, "Si": {"Vzz_1e21_V_per_m2": 5.39, "asymmetry": 0.85}, "O1": {"Vzz_1e21_V_per_m2": 5.51, "asymmetry": 0.95, "isotope": "17O", "quadrupole_coupling_size_MHz": 3.41, "highest_NQR_line_MHz": 0.909}, "O2": {"Vzz_1e21_V_per_m2": 3.89, "asymmetry": 0.79, "isotope": "17O", "quadrupole_coupling_size_MHz": 2.41, "highest_NQR_line_MHz": 0.66}, "O3": {"Vzz_1e21_V_per_m2": 4.18, "asymmetry": 0.5, "isotope": "17O", "quadrupole_coupling_size_MHz": 2.59, "highest_NQR_line_MHz": 0.742}}}, "ground_state": {"method": "r²SCAN", "program": "dft", "energy_above_hull_meV_per_atom": 16, "magnetic_order": "none"}, "notes_on_the_results": {"notes": ["Where the asymmetry is near 1, Vzz's sign and axis say little."]}, "run_times": {"this_property": ["r²SCAN single point with electric field gradients (12 atoms, 180 k-points): 15 s on 4 vCPUs (Intel Xeon)."]}}